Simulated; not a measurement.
{"fragment": "SiFI", "formula": "SiFI", "face": "tetragonal MoSi₂(110)", "about": "Part of a network of reactions for the thermal atomic layer deposition of MoSi2 on itself. The slab was cut from the crystal at rev-vdW-DF2's lattice (a = 3.215, c = 7.867 Å), and is 6.8 Å thick, with its lowest 50% of atoms held and Mo and Si outermost. In rev-vdW-DF2 its surface energy is 8% above that of the lowest face that was tried, (112), at chemical potentials midway between those of the film's equilibria with its two neighbouring solids. In rev-vdW-DF2's tests of this slab with Cl, CO and an adatom, a finer k-mesh than the energies' moved an energy of adsorption by up to 0.005 eV (0.2%), a wider cell (where the site was the same) by 0.007 eV (0.3%), and more held layers by 0.04 eV (2.1%), where the percentages are of those energies' mean size. The film is taken to be this form of the crystal, though it may grow in another, or be amorphous.", "method": "Plane-wave PAW DFT. rev-vdW-DF2 made the structures and vibrations, from starts that learned potentials proposed, and r²SCAN+rVV10, optB88-vdW and RPBE are single points on those structures. optB88-vdW is close kin to rev-vdW-DF2, so their agreement shows little, and RPBE has no dispersion, so it binds large fragments too weakly. A star marks what is adsorbed. Each fragment is alone in its cell on a clean face, where a film that grows is crowded and rough. Energies are electronic, with no zero-point energy unless they say so. The slab is Mo28Si56, with its lowest 42 atoms held, in a cell of 1.25 nm² by 22.5 Å, with a dipole correction. Its k-mesh is 2×2 shifted for structures and 3×3 for energies, which are extrapolated from a Gaussian smearing of 0.2 eV. Each energy had a search for lower electronic states. rev-vdW-DF2's also tested for a magnet, and the other methods have spin only where it found one. Free molecules and solids were relaxed in rev-vdW-DF2 too, in cells and meshes of their own, and each method has one cutoff for them and the slab. Atoms count as bonded within 1.22 times the sum of their covalent radii plus 0.1 Å, and hollows of different stacking aren't told apart. Wavenumbers are with the slab held still, so by the reduced mass the stretch of a bond to one of its atoms is too low, by up to about half where that atom is much the lighter.", "search": "The learned potential PET-MAD relaxed 112 starts, which were made by docking it at random sites. It then tried 64 changes to the lowest. Another learned potential relaxed 144 more starts. DFT relaxed 5 of the proposed structures.", "known_errors": ["Against 9 binding energies of H, O and small molecules on Ru, Rh and Ir, derived from measurements, the mean absolute error was 0.33 eV (29% of the mean size) in rev-vdW-DF2, 0.49 (43%) in r²SCAN+rVV10, 0.33 (29%) in optB88-vdW and 0.29 (25%) in RPBE. In rev-vdW-DF2, all of them were too strong. RPBE's error is mostly that of NH₃ and two alkanes, which it binds too weakly or not at all. In rev-vdW-DF2, 7 differences between them of over 0.2 eV (0.61 on average) were 25% off, and 100% had the right sign. So rev-vdW-DF2 missed our pass mark (0.2 eV and 25%, with differences under 50% off and 85% right in sign). Trends between faces are barely tested. No measured case had a halogen, a precursor or a large ligand, or was on Mo or a compound.", "A random 75 early fragments were searched again, about three times as hard and from another seed. In rev-vdW-DF2 that found a state over 0.1 eV lower (3% of a mean formation energy) in 6 of them, by at most 0.8 eV. The larger ones among them had had about 50 to 65 starts on PET-MAD, where later ones have 112."], "first_starts_that_became_something_else_on_PET-MAD": {"SiF* + I*": 32}, "formation_energy_eV": {"reaction": "HF(g) + SiH4(g) + HI(g) → SiFI* + 3 H2(g)", "rev-vdW-DF2": -3.23, "r²SCAN+rVV10": -3.19, "optB88-vdW": -3.22, "RPBE": -2.24, "range": "0.99 eV, 33% of their mean size (0.04 eV without RPBE)", "signs": "agree"}, "in_rev-vdW-DF2": {"bonded": "Si to 1 Mo and 1 Si; I to 1 Mo", "bonds_to_the_slab_Å": {"Si2–Mo(s)": [2.39], "Si2–Si(s)": [2.7], "I3–Mo(s)": [2.9]}, "own_bonds_Å": {"F1–Si2": 1.62, "Si2–I3": 2.69}, "bader_charge_e": -0.22, "bader_charges_e": {"F1": -0.86, "Si2": 0.99, "I3": -0.35}, "work_function_eV": {"clean": 4.45, "with_it": 4.61}, "d_band_centre_of_the_bonded_atoms_when_clean_eV": -0.11, "largest_move_of_a_slab_atom_Å": 0.14, "wavenumbers_cm-1": "36 39 64 97 153 170 184 294 808", "poses_and_their_eV_above_it_on_the_structures_mesh": [["Si to 1 Mo and 1 Si; I to 1 Mo", 0.0], ["Si to 1 Mo and 1 Si; I to 1 Mo", 0.07]], "structure_Å": "F1 0.00 0.00 3.34; Si2 -1.04 -0.10 2.10; I3 -1.91 -2.57 2.72; Si(s) -0.30 -1.50 -0.09; Mo(s) -1.22 0.96 -0.04; Mo(s) -2.07 -3.39 -0.06"}, "doubts": ["Some of these results are doubtful; see the notes after them."], "notes_on_the_results": {"doubts": ["In DFT 2 of its 5 starts didn't stay whole, and the lowest of those became SiF* + I*, so this minimum may be a high and short-lived one, whose energy is no guide to how strongly the face binds it."]}, "run_times": ["a search for a fragment's poses with the learned potential PET-MAD (87 atoms): 787 s on 16 vCPUs (Intel Xeon).", "relaxations with a learned potential, and not DFT (87 atoms): 26 s on one shared H100.", "rev-vdW-DF2 relaxation of a slab, 6 runs (84 to 87 atoms): 23 to 295 s each on 16 vCPUs (AMD EPYC, Intel Xeon).", "rev-vdW-DF2 single point on a slab, with a search for lower electronic states, 3 runs (84 to 87 atoms): 35 to 430 s each on 16 vCPUs (AMD EPYC, Intel Xeon).", "r²SCAN+rVV10 single point on a slab, with a search for lower electronic states, 2 runs (84 to 87 atoms): 110 to 251 s each on 16 vCPUs (AMD EPYC, Intel Xeon).", "optB88-vdW single point on a slab, with a search for lower electronic states, 2 runs (84 to 87 atoms): 40 to 63 s each on 16 vCPUs (AMD EPYC, Intel Xeon).", "RPBE single point on a slab, with a search for lower electronic states, 2 runs (84 to 87 atoms): 38 to 101 s each on 16 vCPUs (AMD EPYC, Intel Xeon).", "rev-vdW-DF2 force constants of an adsorbate by finite differences in the DFT code (87 atoms): 403 s on 16 vCPUs (Intel Xeon)."]}